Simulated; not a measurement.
{"formula": "Ca5MgCl12", "space_group": "C2/m", "property": "band gap", "method": {"name": "HSE06, without phonons or spin–orbit coupling, but for the values that name the coupling", "program": "dft"}, "notes": ["Whether the gap is direct is left open, since the calculated cell is nearly 3 copies of a smaller one, whose bands it folds together."], "structure": {"cell": {"a": 6.933, "b": 12.009, "c": 11.702, "beta": 101.39}, "sites": [["Ca", "2a", 0, 0, 0], ["Ca", "4g", 0, 0.3333, 0], ["Ca", "4h", 0, 0.1667, 0.5], ["Mg", "2d", 0, 0.5, 0.5], ["Cl", "4i", 0.2292, 0, 0.6181], ["Cl", "4i", 0.3741, 0, 0.1237], ["Cl", "8j", 0.1945, 0.3449, 0.6181], ["Cl", "8j", 0.1245, 0.1669, 0.8739]], "relaxed_in": "r²SCAN+rVV10", "starting_structure": "a calculated one from the Alexandria database"}, "values": {"band_gap_eV": 6.71, "gap_type": null, "least_direct_gap_eV": null, "band_gap_with_spin_orbit_eV": 6.7}, "ground_state": {"method": "r²SCAN+rVV10", "program": "dft", "energy_above_hull_meV_per_atom": 35, "band_gap_eV": 5.7, "magnetic_order": "none"}, "notes_on_the_results": {"notes": ["The gap with spin–orbit coupling is HSE06's, less the 0.01 eV that the coupling takes from the gap in r²SCAN on this structure."], "on_the_method": {"known_error": "In our tests on 19 halides to which it gave over 6 eV, HSE06 was 2 eV narrower than the measured gap on average."}}, "run_times": {"this_property": ["HSE06 single point with band energies (18 atoms, 12 k-points, bands at 6 k-points): 34 s on 16 vCPUs (Intel Xeon).", "r²SCAN single point (18 atoms, 24 k-points): 15 s on 4 vCPUs (Intel Xeon).", "r²SCAN single point (18 atoms, 81 k-points): 8 s on 16 vCPUs (Intel Xeon).", "r²SCAN single point with band energies, 3 runs (18 atoms, 24 k-points): from 15 s (bands at 53 k-points) to 25 s (bands at 77 k-points) on 16 vCPUs (Intel Xeon), summing to 61 s.", "r²SCAN+SOC single point with band energies (18 atoms, 24 k-points, with a search for the band edges over many further k-points): 60 s on 16 vCPUs (Intel Xeon).", "Together these used 44 vCPU-minutes.", "Of these, the runs added for a study of the band edges with spin–orbit coupling (methods run: r²SCAN, r²SCAN+SOC) used 35 vCPU-minutes.", "A calculation may also rest on runs that weren't added for it."]}}